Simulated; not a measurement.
{"formula": "Ba3V2O8", "space_group": "R-3m", "property": "the gap in a hybrid made for molecules, with unscreened exchange at long range", "method": {"name": "a long-range corrected hybrid, starting from the crystal as relaxed in r²SCAN", "program": "dft", "settings": {"hybrid": "CAM-B3LYP"}, "run_in": "CAM-B3LYP", "as_run": ["The DFT code calculated the crystal as relaxed in r²SCAN, with no atom moved, in CAM-B3LYP, which has 19% exact exchange at short range and 65% at long range, with parameters fitted to molecules."], "in_general": "CAM-B3LYP (Yanai et al., 2004) and LC-ωPBE (Vydrov and Scuseria, 2006) lack a crystal's screening. Spin–orbit coupling and zero-point motion are left out. Allowing for those, in our tests CAM-B3LYP's gaps were 1 to 3 eV too wide in semiconductors and main-group oxides, and LC-ωPBE's 4 to 5, reaching 5 and 7 with partly filled d shells. CAM-B3LYP was within about 1 eV in alkali halides and alkaline-earth fluorides. The DFT code gives the levels and the moments. Our own scripts find the band edges, taking levels between the k-mesh's points from a like hybrid of shorter range."}, "notes": ["The DFT code calculated the crystal as relaxed in r²SCAN, with no atom moved, in CAM-B3LYP, which has 19% exact exchange at short range and 65% at long range, with parameters fitted to molecules."], "values": {"band_gap_by_CAM-B3LYP_in_eV": 8.62}, "structure": {"cell": {"a": 5.79, "c": 21.344}, "sites": [["Ba", "3a", 0, 0, 0], ["Ba", "6c", 0, 0, 0.2051], ["V", "6c", 0, 0, 0.4072], ["O", "6c", 0, 0, 0.3276], ["O", "18h", 0.161, 0.839, 0.5657]], "relaxed_in": "r²SCAN", "starting_structure": "a measured one from the Crystallography Open Database"}, "notes_on_the_results": {"notes": ["Band gap (CAM-B3LYP): 8.62 eV, indirect, from the zone-boundary point k = (0, 0, 1.5) to the zone-boundary point k = (0.5, 0, 0.5). The least direct gap is 8.79 eV, at the zone-boundary point k = (0.5, 0, 0.5). r²SCAN's own gap is 4.19 eV, and its least direct gap is 4.35 eV. Here k is in the reciprocal axes of the conventional cell."]}, "run_times": {"this_calculation": ["CAM-B3LYP single point (13 atoms, 25 k-points): 35 s on 16 vCPUs (Intel Xeon).", "The DFT code, double-range-separated hybrid single point with band energies (13 atoms, 25 k-points, bands at 4 k-points): 22 s on 16 vCPUs (AMD EPYC).", "Together these used 15 vCPU-minutes."]}}